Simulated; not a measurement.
{"formula": "Ta2O5", "space_group": "C2", "property": "quasiparticle band gap", "method": {"name": "G₀W₀ from r²SCAN, without phonons or spin–orbit coupling, but for the values that name the coupling", "program": "dft", "known_error": "In our tests on 47 oxides of early transition metals, G₀W₀ from r²SCAN was nearly always too wide: by 0.3 eV on average against ten band gaps, and by 1.2 against 37 edges of absorption. With Ti, V or Cr that is probably partly because our basis is incomplete."}, "notes": ["For the gap with spin–orbit coupling, each band edge is moved as the coupling moves it in r²SCAN.", "Excitons absorb light below this gap: by some tens of meV in a covalent semiconductor, by up to several tenths of an eV in an oxide, and by 1 to 4 eV where molecular ions or separate groups, such as NO₂⁻ or VO₄³⁻, hold them.", "The DFT code gives the quasiparticle levels, and our own scripts extrapolate them in plane waves and k-points and interpolate them onto a denser mesh of k-points.", "Coordinates of k are in the reciprocal axes of the conventional cell."], "caution": "The crystal's structure or ground state is in some doubt; see the notes after the results.", "values": {"band_gap_eV": 4.02, "gap_type": "indirect", "valence_top_at": "Γ", "conduction_bottom_at": "zone-boundary point k = (0.5, 0.5, 0)", "least_direct_gap_eV": 4.5, "least_direct_gap_at": "near k = (0, 0.56, 0)", "numerical_error_eV": 0.09, "quasiparticle_weight_at_valence_top": 0.76, "quasiparticle_weight_at_conduction_bottom": 0.8, "gap_between_the_same_states_in_r²SCAN_eV": 2.87, "gap_between_the_same_states_with_bare_exchange_eV": 12.5, "band_gap_with_spin_orbit_eV": 4.01, "least_direct_gap_with_spin_orbit_eV": 4.47}, "measured": ["Measured on Ta2O5 (phase not stated): band gap 4.0 eV.", "Measured on Ta2O5 (Amm2): band gap 4.0 eV (powder, diffuse reflectance).", "Measured on Ta2O5 (phase not stated): band gap 3.9 eV.", "Measured on Ta2O5 (phase not stated): band gap 4.0 eV (n-type)."], "structure": {"cell": {"a": 6.028, "b": 5.129, "c": 5.768, "beta": 118.21}, "sites": [["Ta", "4c", 0.1906, 0, 0.7938], ["O", "2a", 0, 0.7608, 0], ["O", "4c", 0.0751, 0.3295, 0.8522], ["O", "4c", 0.1751, 0.9763, 0.4597]], "relaxed_in": "r²SCAN", "starting_structure": "a calculated one from the Materials Project"}, "ground_state": {"method": "r²SCAN", "program": "dft", "energy_above_hull_meV_per_atom": 413, "band_gap_eV": 2.87, "band_gap_with_spin_orbit_eV": 2.87, "magnetic_order": "none"}, "notes_on_the_results": {"notes": ["On 128 k-points, with the screening and the empty bands cut off at 100 eV, G₀W₀'s gap is an unconverged 3.56 eV. Extrapolating the mesh, from 64 and 128 points, changes that by 0.00 eV. Extrapolating the basis, by runs with harder PAW files and cutoffs of up to 260 eV on a coarser mesh, and by a remainder that is fitted to higher cutoffs in small cells, changes it by +0.46 eV. The numerical error is about ±0.09 eV, mostly from the basis.", "Spin–orbit coupling changes r²SCAN's gap by under 0.02 eV.", "The remaining notes are on the crystal's structure and ground state.", "The crystal lies 413 meV per atom above another structure of this formula, one built by analogy with a form of Nb₂O₅, in space group C2/c."]}, "run_times": {"this_property": ["G₀W₀@r²SCAN quasiparticle energies with their ground state, 5 runs (7 atoms): from 6 s (2×2×2 k-mesh, 206 bands, 100 eV screening cutoff) to 33 s (4×4×4 k-mesh, 206 bands, 100 eV screening cutoff) on 4 vCPUs (Intel Xeon), summing to 92 s.", "G₀W₀@r²SCAN quasiparticle energies with their ground state (7 atoms, 128 k-points, 206 bands, 100 eV screening cutoff): 69 s on 16 vCPUs (Intel Xeon).", "r²SCAN single point with band energies, 2 runs (7 atoms, 128 k-points): 4 s (bands at 45 k-points) and 4 s (bands at 2 k-points) on 4 vCPUs (AMD EPYC).", "r²SCAN+SOC single point with band energies (7 atoms, 128 k-points, with a search for the band edges over many further k-points): 11 s on 4 vCPUs (AMD EPYC 9R45).", "Together these used 26 vCPU-minutes."]}}